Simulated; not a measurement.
{"formula": "C2H6O6Zn", "space_group": "P2_1/c", "property": "effective masses", "method": {"name": "r²SCAN+rVV10 without spin–orbit coupling or phonons, as the bare bands' conductivity masses, averaged over each edge's carriers at 300 K", "program": "The DFT code and BoltzTraP2 26.3.1"}, "notes": ["A carrier's mass is the harmonic mean over directions.", "The distance to the next band is the least at one k-point, among the states within 0.1 eV of the edge.", "Values are capped at 50 mₑ. A heavier mass is only rough, and the interpolation's noise can make it far too light.", "Coordinates of k are in the reciprocal axes of the conventional cell.", "The remaining notes are on the crystal's structure and ground state.", "The gap in r²SCAN+rVV10 is typically 20 to 30% too narrow, by our tests."], "caution": "Some of these results are doubtful; see the notes after them.", "structure": {"cell": {"a": 8.564, "b": 6.955, "c": 9.286, "beta": 98.19}, "sites": [["Zn", "2a", 0, 0, 0], ["Zn", "2d", 0.5, 0, 0.5], ["H", "4e", 0.0356, 0.1543, 0.2719], ["H", "4e", 0.2044, 0.1027, 0.2316], ["H", "4e", 0.172, 0.0408, 0.6197], ["H", "4e", 0.2589, 0.6181, 0.4469], ["H", "4e", 0.2884, 0.1026, 0.9809], ["H", "4e", 0.4061, 0.7394, 0.7426], ["C", "4e", 0.1717, 0.6026, 0.07], ["C", "4e", 0.4771, 0.2043, 0.2135], ["O", "4e", 0.0615, 0.7152, 0.0886], ["O", "4e", 0.0949, 0.1296, 0.1901], ["O", "4e", 0.2173, 0.0122, 0.9225], ["O", "4e", 0.2827, 0.645, -0.0011], ["O", "4e", 0.4088, 0.406, 0.7914], ["O", "4e", 0.4181, 0.2449, 0.5871]], "relaxed_in": "r²SCAN+rVV10", "starting_structure": "a measured one from the Crystallography Open Database"}, "values": {"electron_mass_mₑ": 4.3, "electron_masses_by_direction_mₑ": {"at 14° from the normal to the ab plane": 2.9, "at 14° from a": 4.5, "along b": 7.4}, "electron_density_of_states_mass_mₑ": 6.4, "effective_density_of_conduction_states_at_300_K_per_cm3": 4e+20, "conduction_bottom_at": "zone-boundary point k = (0, 0.5, 0)", "distance_to_the_next_conduction_band_eV": 0.0, "hole_mass_mₑ": 2.3, "hole_masses_by_direction_mₑ": {"along c": 1.1, "along b": 2.6, "normal to the bc plane": "over 50"}, "hole_density_of_states_mass_mₑ": 3.2, "effective_density_of_valence_states_at_300_K_per_cm3": 1.4e+20, "valence_top_at": "Γ", "distance_to_the_next_valence_band_eV": 0.12}, "ground_state": {"method": "r²SCAN+rVV10", "program": "dft", "energy_above_hull_meV_per_atom": 83, "magnetic_order": "none"}, "notes_on_the_results": {"notes": ["Two bands meet at the conduction bottom, to within 5 meV.", "Holes, whose edge lies at Γ: 1.11 mₑ along c, 2.64 along b and 56 normal to the bc plane, with a harmonic mean of 2.30. Their density-of-states mass, with all bands and valleys, is 3.18 mₑ. At the edge's own wavevector, the next band lies 0.24 eV lower. Among the states within 0.1 eV of the edge, that vertical distance falls to about 0.12 eV."], "on_the_method": {"known_error": "We have no test on bands as narrow as its electrons', whose masses depend strongly on the functional, and whose real carriers often hop as small polarons, while in our tests the holes' masses of nine semiconductors were 13% off HSE06's."}}, "run_times": {"this_property": ["r²SCAN+rVV10 single point with band energies, 6 runs (60 atoms, 16 k-points): from 8 s (bands at 1 k-point) to 61 s (bands at 320 k-points) on 16 vCPUs (AMD EPYC), summing to 3.6 min.", "BoltzTraP2, band interpolation and Boltzmann transport (60 atoms, 12 bands, 476 irreducible k-points): 5 s on 4 vCPUs (AMD EPYC).", "Together these used 58 vCPU-minutes."]}}